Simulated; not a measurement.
{"formula": "Ti3In", "space_group": "P6_3/mmc", "property": "surface energy and work function", "of": {"face": "(1 0 -1 1)", "termination": "TiIn, with 2 Ti at 1.16 Å beneath it as cut"}, "method": {"name": "r²SCAN on a slab", "program": "dft", "known_error": "In our r²SCAN tests, work functions were 0.2 eV too low on average and up to 0.7 (37 faces of 16 crystals), and five elements' mean surface energies within 21% of measurement; compounds' are untested."}, "notes": ["The surface stress is rough: in our test on one face of a metal, it went from 0.8 to 1.9 N/m with the mesh and the thickness.", "The cut breaks 24.2 Ti–In (2.94 to 2.95 Å) and 24.2 Ti–Ti (2.92 to 2.93 Å) bonds per nm², for the two new faces together.", "The slab is bare and stoichiometric. A learned potential (PET-OMat) chose its cut and starting positions, from which r²SCAN relaxed it. A reconstruction may have been missed, and no other thickness was tried.", "The remaining notes are on the crystal's structure and ground state.", "A real form can lie above another if it is made at high pressure or temperature. DFT can also misrank two forms, as r²SCAN puts rutile above anatase, and hcp Co above bcc."], "caution": "The crystal's structure or ground state is in some doubt; see the notes after the results.", "values": {"surface_energy_J_per_m2": 2.02, "work_function_eV": 4.07, "tensile_surface_stress_averaged_over_directions_N_per_m": 1.9, "outer_atoms_move_out_from_slab_middle_A": {"In": 0.04, "Ti": -0.18}}, "structure": {"cell": {"a": 5.9, "c": 4.771}, "sites": [["Ti", "6h", 0.8345, 0.669, 0.25], ["In", "2c", "1/3", "2/3", 0.25]], "relaxed_in": "r²SCAN", "starting_structure": "a calculated one from the Materials Project", "slab": {"atoms": 24, "thickness_A": 10.5, "surface_cell": {"a": 5.9, "b": 7.59, "gamma": 67.1}}}, "ground_state": {"method": "r²SCAN", "program": "dft", "energy_above_hull_meV_per_atom": 20, "magnetic_order": "none"}, "notes_on_the_results": {"notes": ["Another cut of this face gives 2.05 J/m².", "The remaining notes are on the crystal's structure and ground state.", "The crystal lies 20 meV per atom above another structure of this formula, one from the Materials Project in space group I4/mmm."]}, "run_times": {"this_property": ["The learned potential PET-OMat, screening and relaxations of candidate slabs, 3 runs (at most 112 atoms): from 35 s (1 face) to 2.2 min (12 faces) on 16 vCPUs, summing to 3.5 min.", "r²SCAN relaxation in a fixed cell, 4 runs (24 atoms, cell with vacuum): from 29 s (49 k-points, 5 steps) to 81 s (56 k-points, 6 steps) on 16 vCPUs (AMD EPYC), summing to 4.1 min.", "r²SCAN single point, 4 runs (24 atoms, cell with vacuum): from 10 s to 26 s (both of those: 100 k-points) on 16 vCPUs (AMD EPYC), summing to 82 s.", "r²SCAN single point, 3 runs (8 atoms): from 30 s (1,400 k-points) to 2.3 min (1,900 k-points) on 4 vCPUs (AMD EPYC), summing to 4.9 min.", "Together these used 2.7 vCPU-hours.", "These runs were for 4 cuts of its faces together."]}}